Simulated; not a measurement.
{"formula": "Cd4Be3Si3O12S", "space_group": "P-43n", "property": "Bader charges", "method": {"name": "r²SCAN, with Bader's analysis of the density", "program": "our DFT code", "known_error": "In our tests on over 100 crystals, our DFT code's and VASP's mean charges of an element differed by 0.01 e in the median, and by about 0.3 e at most, in perchlorates, where our DFT code's match a calculation with all the electrons."}, "notes": ["A Bader charge is not an oxidation state: in a salt it's usually smaller, and in an alloy it also counts how the atoms share the space.", "Our own script averages the atoms' charges, and gives any maximum of the density on a bond between two like atoms of a non-metal or metalloid to those atoms.", "The remaining notes are on the crystal's structure and ground state.", "The gap in r²SCAN is typically 20 to 30% too narrow, by our tests."], "structure": {"cell": {"a": 8.466}, "sites": [["Cd", "8e", 0.171, 0.171, 0.171], ["Be", "6c", 0.25, 0.5, 0], ["Si", "6d", 0.25, 0, 0.5], ["O", "24i", 0.0713, 0.356, 0.6441], ["S", "2a", 0, 0, 0]], "relaxed_in": "r²SCAN", "starting_structure": "a calculated one from the Materials Project"}, "values": {"mean_charges_e": {"Cd": 1.26, "Be": 1.77, "Si": 3.32, "O": -1.62, "S": -0.9}, "mean_basin_volumes_Å3": {"Cd": 17.7, "Be": 1.4, "Si": 2.8, "O": 15.7, "S": 31.3}}, "ground_state": {"method": "r²SCAN", "program": "our DFT code", "energy_above_hull_meV_per_atom": 0, "magnetic_order": "none"}, "run_times": {"this_property": ["Our DFT code, r²SCAN single point with Bader charges (46 atoms, 5×5×5 k-mesh): 26 s on 16 vCPUs (AMD EPYC)."]}}